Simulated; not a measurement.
{"formula": "Ba3GaO5", "space_group": "I4/mcm", "property": "band gap", "method": {"name": "HSE06, without phonons or spin–orbit coupling", "program": "dft", "known_error": "We have no test on such magnets, and in our tests on 44 magnetic insulators of 3d metals HSE06 missed the measured gap by 0.7 eV on average."}, "notes": ["The least direct gap is taken within one spin.", "Whether the gap is direct is judged in the zone of the magnetic cell, which is twice as large as the crystal's primitive cell and folds its bands.", "The remaining notes are on the crystal's structure and ground state.", "Without a U, r²SCAN can turn an insulating oxide or halide with moments into a metal.", "r²SCAN can give a metal moments that are too large, or that the real one lacks, and can choose the wrong order."], "caution": "The crystal's structure or ground state is in some doubt; see the notes after the results.", "structure": {"cell": {"a": 7.247, "c": 11.812}, "sites": [["Ba", "4a", 0, 0, 0.25], ["Ba", "8h", 0.1741, 0.6741, 0], ["Ga", "4b", 0, 0.5, 0.25], ["O", "4c", 0, 0, 0], ["O", "16l", 0.14, 0.64, 0.3491]], "relaxed_in": "r²SCAN", "starting_structure": "a calculated one from the Alexandria database"}, "values": {"band_gap_eV": 0.23, "gap_type": "indirect", "least_direct_gap_eV": 0.3, "sizes_of_the_largest_moments_within_atomic_spheres_μB": {"O": 0.84}}, "ground_state": {"method": "r²SCAN", "program": "dft", "energy_above_hull_meV_per_atom": 56, "band_gap_eV": 0.0, "magnetic_order": "ferromagnetic"}, "notes_on_the_results": {"notes": ["Both edges belong to the minority spin.", "The remaining notes are on the crystal's structure and ground state.", "A distortion to a lower symmetry strains the crystal by up to 0.6% and shifts atoms by up to 0.04 Å, which is averaged out in the structure that is given."]}, "run_times": {"this_property": ["HSE06 single point with band energies, 2 runs (36 atoms, 32 k-points, spin-polarised): 64 min (bands at 7 k-points) and 78 min (bands at 4 k-points) on 32 vCPUs (AMD EPYC)."]}}